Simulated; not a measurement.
{"formula": "C24H46Cl2P2Pd", "space_group": "P-1", "property": "Bader charges", "method": {"name": "r²SCAN+rVV10, with Bader's analysis of the density", "program": "our DFT code", "known_error": "In our tests on over 100 crystals, our DFT code's and VASP's mean charges of an element differed by 0.01 e in the median, and by about 0.3 e at most, in perchlorates, where our DFT code's match a calculation with all the electrons."}, "notes": ["Sites are numbered by element in the order of the structure's list, and are given only where an element's atoms differ by 0.05 e or more.", "A Bader charge is not an oxidation state: in a salt it's usually smaller, and in an alloy it also counts how the atoms share the space.", "Our own script averages the atoms' charges, and gives any maximum of the density on a bond between two like atoms of a non-metal or metalloid to those atoms.", "The remaining notes are on the crystal's structure and ground state.", "In a crystal of molecules, the gap in r²SCAN+rVV10 was typically 35 to 45% narrower than by G₀W₀ in our tests."], "structure": {"cell": {"a": 8.122, "b": 9.152, "c": 9.22, "alpha": 85.88, "beta": 65.59, "gamma": 86.96}, "sites": [["Pd", "1a", 0, 0, 0], ["C", "2i", 0.0098, 0.3421, 0.8006], ["C", "2i", 0.0197, 0.7889, 0.428], ["C", "2i", 0.1047, 0.2639, 0.644], ["C", "2i", 0.0945, 0.5148, 0.2081], ["C", "2i", 0.1861, 0.8711, 0.3102], ["C", "2i", 0.2505, 0.6879, 0.8697], ["C", "2i", 0.2565, 0.5271, 0.2509], ["C", "2i", 0.2968, 0.8016, 0.1494], ["C", "2i", 0.3356, 0.7811, 0.7133], ["C", "2i", 0.386, 0.6514, 0.1618], ["C", "2i", 0.4069, 0.6793, 0.5753], ["C", "2i", 0.4849, 0.877, 0.7106], ["P", "2i", 0.1423, 0.7889, 0.0513], ["H", "2i", -0.0001, 0.4375, 0.2951], ["H", "2i", 0.0594, 0.1386, 0.4767], ["H", "2i", 0.0615, 0.6962, 0.4872], ["H", "2i", 0.1129, 0.3656, 0.8427], ["H", "2i", 0.1446, 0.9813, 0.2824], ["H", "2i", 0.1403, 0.4633, 0.0939], ["H", "2i", 0.1413, 0.6246, 0.8669], ["H", "2i", 0.1821, 0.1701, 0.6671], ["H", "2i", 0.2039, 0.3374, 0.5562], ["H", "2i", 0.2086, 0.5373, 0.3791], ["H", "2i", 0.2282, 0.8529, 0.7019], ["H", "2i", 0.2775, 0.885, 0.368], ["H", "2i", 0.2982, 0.6164, 0.5714], ["H", "2i", 0.3323, 0.4225, 0.227], ["H", "2i", 0.3509, 0.6087, 0.8812], ["H", "2i", 0.4037, 0.8774, 0.0774], ["H", "2i", 0.4099, 0.1884, 0.2675], ["H", "2i", 0.4321, 0.959, 0.8006], ["H", "2i", 0.4745, 0.6204, 0.041], ["H", "2i", 0.4773, 0.6657, 0.2197], ["H", "2i", 0.4724, 0.7404, 0.4608], ["H", "2i", 0.45, 0.0649, 0.4059], ["H", "2i", 0.5067, 0.6008, 0.5886], ["Cl", "2i", 0.2044, 0.1538, 0.025]], "relaxed_in": "r²SCAN+rVV10", "starting_structure": "a measured one from the Crystallography Open Database"}, "values": {"mean_charges_e": {"Pd": 0.33, "C": -0.14, "P": 1.79, "H": 0.01, "Cl": -0.57}, "charges_of_unlike_sites_e": {"C1": -0.57, "C2": 0.02, "C3": 0.02, "C4": 0.01, "C5": 0.0, "C6": -0.62, "C7": 0.02, "C8": -0.56, "C9": 0.08, "C10": 0.02, "C11": -0.02, "C12": -0.03, "H1": 0.0, "H2": 0.01, "H3": -0.02, "H4": 0.04, "H5": 0.03, "H6": 0.01, "H7": 0.04, "H8": 0.0, "H9": 0.0, "H10": -0.01, "H11": 0.0, "H12": 0.0, "H13": -0.01, "H14": -0.01, "H15": 0.03, "H16": 0.06, "H17": 0.01, "H18": 0.03, "H19": -0.01, "H20": 0.02, "H21": 0.01, "H22": 0.0, "H23": 0.0}, "mean_basin_volumes_Å3": {"Pd": 20.2, "C": 8.6, "P": 9.9, "H": 6.7, "Cl": 31.7}}, "ground_state": {"method": "r²SCAN+rVV10", "program": "our DFT code", "energy_above_hull_meV_per_atom": 54, "magnetic_order": "none"}, "run_times": {"this_property": ["Our DFT code, r²SCAN+rVV10 single point with Bader charges (75 atoms, 64 k-points): 38 s on 16 vCPUs (AMD EPYC)."]}}